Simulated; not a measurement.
{"formula": "RbLiRhCl6", "space_group": "C2", "property": "effective masses", "method": {"name": "r²SCAN+rVV10 without spin–orbit coupling or phonons, as the bare bands' conductivity masses, averaged over each edge's carriers at 300 K", "program": "The DFT code and BoltzTraP2 26.3.1", "known_error": "Our tests don't cover masses that fail their checks, or that are from a gap under 0.1 eV."}, "notes": ["Values are capped at 50 mₑ. A heavier mass is only rough, and the interpolation's noise can make it far too light.", "The remaining notes are on the crystal's structure and ground state.", "Without a U, the gap in r²SCAN+rVV10 of a compound with moments on an open d shell can be several times too narrow.", "r²SCAN+rVV10 can choose the wrong magnetic order, or give one to a crystal that really has none."], "caution": "Some of these results are doubtful; see the notes after them.", "structure": {"cell": {"a": 15.084, "b": 10.144, "c": 6.696, "beta": 111.4}, "sites": [["Rb", "2a", 0, 0, 0], ["Rb", "2b", 0, 0.4402, 0.5], ["Li", "4c", 0.225, 0.3026, 0.2654], ["Rh", "4c", 0.2306, 0.1408, 0.7859], ["Cl", "4c", 0.1197, 0.2555, 0.8943], ["Cl", "4c", 0.1332, 0.1724, 0.4212], ["Cl", "4c", 0.1481, 0.9457, 0.7596], ["Cl", "4c", 0.1558, 0.52, 0.2988], ["Cl", "4c", 0.1815, 0.6162, 0.8561], ["Cl", "4c", 0.1967, 0.8325, 0.2485]], "relaxed_in": "r²SCAN+rVV10", "starting_structure": "a calculated one from the Alexandria database"}, "values": {"electron_mass_mₑ": null, "hole_mass_mₑ": null}, "ground_state": {"method": "r²SCAN+rVV10", "program": "dft", "energy_above_hull_meV_per_atom": 78, "magnetic_order": "ferromagnetic", "kind_of_order_is_decided_in_this_method": false}, "notes_on_the_results": {"notes": ["Carrier masses, by BoltzTraP2 on the DFT code's bands in r²SCAN+rVV10 without spin–orbit coupling, whose gap is 0.06 eV. They are averaged over the carriers in all of a band edge's valleys at 300 K, with one relaxation time. Below, k is in the reciprocal axes of the conventional cell. The figures in these notes are only a guide, and aren't given as values.", "Electrons, whose edge lies at the zone-boundary point k = (1, 0, 0): 1.36 mₑ along b, 26.3 at 25° from [101] and 250 at 19° from [10−1], with a harmonic mean of 3.87. Their density-of-states mass, that of one band with both spins which would hold as many carriers as all their valleys do, is 4.71 mₑ. At the edge's own wavevector, the next band of its spin lies 0.51 eV higher. Among the states within 0.1 eV of the edge, that vertical distance falls to about 0.23 eV. The other spin's edge lies about 1.87 eV higher.", "Holes, whose edge lies at the zone-boundary point k = (0.5, 0.5, −0.5): 3.73 mₑ at 3° from c, 8.07 at 3° from the normal to the bc plane and 11.0 along b, with a harmonic mean of 6.21. Their density-of-states mass, that of one band with both spins which would hold as many carriers as all their valleys do, is 4.52 mₑ. At the edge's own wavevector, the next band of its spin lies 0.11 eV lower. Among the states within 0.1 eV of the edge, that vertical distance falls to about 0.01 eV. The other spin's edge lies about 0.11 eV lower.", "With a gap under 0.1 eV the masses are unsure, since a slight error in the levels could close it, or change a light mass greatly.", "The remaining notes are on the crystal's structure and ground state.", "The crystal's relaxation began in space group P312 with 9 atoms in the primitive cell, and didn't keep that symmetry.", "The magnetic order is undecided, since the lowest states are too close to rank with confidence.", "The ground state leaves out spin–orbit coupling, which is strong on Rh, and can change or remove the moments, and with them the order and any gap."]}, "run_times": {"this_property": ["r²SCAN+rVV10 single point with band energies, 5 runs (18 atoms, 192 k-points, spin-polarised): from 66 s (bands at 40 k-points) to 4.0 min (bands at 320 k-points) on 16 vCPUs (Intel Xeon), summing to 13 min.", "BoltzTraP2, band interpolation and Boltzmann transport (18 atoms, 10 bands, 537 irreducible k-points): 5 s on 4 vCPUs (Intel Xeon).", "Together these used 3.4 vCPU-hours."]}}